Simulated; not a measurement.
{"formula": "Sc4Ru2PdCu", "space_group": "R-3m", "property": "plasma frequency and Fermi velocity", "method": {"name": "r²SCAN", "program": "The DFT code and BoltzTraP2 26.3.1", "known_error": "In our tests on 28 metals, its plasma frequencies missed the measured ones by 13% in the median and were mostly too high, most of all in the magnets Fe and FeSn, at 1.7 and 2.6 times the measured."}, "notes": ["BoltzTraP2 interpolated the bands from 396 irreducible k-points. The sums over the Fermi surface are at 300 K, without spin–orbit coupling. The plasma frequency is Drude's, unscreened. All electrons are taken to have one mean free path λ, which isn't calculated. Correlations that make electrons heavier are left out."], "structure": {"cell": {"a": 4.552, "c": 22.339}, "sites": [["Sc", "6c", 0, 0, 0.1258], ["Sc", "6c", 0, 0, 0.3759], ["Ru", "6c", 0, 0, 0.2495], ["Pd", "3a", 0, 0, 0], ["Cu", "3b", 0, 0, 0.5]], "relaxed_in": "r²SCAN", "starting_structure": "a calculated one from the Alexandria database"}, "values": {"plasma_frequency_eV": 4.38, "rms_fermi_velocity_1e5_m_per_s": 5.18, "resistivity_times_mean_free_path_1e-16_ohm_m2": 13.9, "lowest_plasma_frequency_eV": 4.34, "highest_plasma_frequency_eV": 4.4, "resistivity_times_mean_free_path_along_best_axis_1e-16_ohm_m2": 13.7, "resistivity_times_mean_free_path_along_worst_axis_1e-16_ohm_m2": 14.1}, "ground_state": {"method": "r²SCAN", "program": "dft", "energy_above_hull_meV_per_atom": 27, "magnetic_order": "none"}, "notes_on_the_results": {"notes": ["The plasma frequency is 4.40 eV in the ab plane and 4.34 along c, with a root mean square of 4.38. On their own k-mesh, these sums have 0.46 states per eV and atom at the Fermi level.", "The resistivity times λ is 13.7 × 10⁻¹⁶ Ω m² in the ab plane and 14.1 along c, with a harmonic mean of 13.9."]}, "run_times": {"this_property": ["r²SCAN single point with band energies (8 atoms, 392 k-points, bands at 58 k-points): 16 s on 4 vCPUs (AMD EPYC).", "r²SCAN single point with band energies, 4 runs (8 atoms, 392 k-points): from 9 s (bands at 169 k-points) to 15 s (bands at 320 k-points) on 16 vCPUs (AMD EPYC), summing to 50 s.", "BoltzTraP2, band interpolation and Boltzmann transport, 3 runs (8 atoms): from 6 s (4 bands, 58 irreducible k-points) to 9 s (5 bands, 396 irreducible k-points) on 4 vCPUs (AMD EPYC), summing to 23 s.", "Together these used 16 vCPU-minutes."]}}